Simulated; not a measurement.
{"formula": "Mg2SnGeN4", "space_group": "Pmn2_1", "property": "point defect", "of": {"defect": "Al on Mg's site"}, "method": {"name": "r²SCAN supercell at one k-point, searched from several starting structures in PBEsol, corrected for its size, and set against HSE06's band edges", "program": "VASP 6.6.1, with our DFT code for the band edges and the permittivity, and pydefect 0.10.1 for the correction", "known_error": "Twenty donors' levels were 0.15 eV from measured ones on average, but the seven deeper than 0.1 eV were 0.4 off and the worst 1.4; formation energies were 0.5 eV off for Schottky and Frenkel pairs, nearly all in halides, and a like calculation of neutral oxygen vacancies was 0.8 eV off."}, "notes": ["Charges from +1 to −1 were calculated, in a supercell of 64 atoms whose images lie 10.3 Å apart. There, at one mean-value k-point, away from Γ, VASP relaxed ten defect structures with PBEsol, and then, with r²SCAN, the best at each charge that the defect held. A relaxation stops, often at its first step in the second functional, once it is predicted to gain under 4 meV more in the first or 8 meV in the second, and that gain is counted. One that runs out of steps may have up to 50 meV left. The size correction (after Kumagai and Oba) uses a static permittivity of 7.9 to 9.9 by axis.", "The remaining notes are on the crystal's structure and ground state.", "The gap in r²SCAN is typically 20 to 30% too narrow, by our tests."], "caution": "Some of these results are doubtful; see the notes after them.", "values": {"host_band_gap_eV": 2.73, "stable_charges": [1, 0], "transition_levels": [{"charges": "+1/0", "above_valence_band_eV": 2.7, "below_conduction_band_eV": 0.03, "kind": "shallow donor"}], "formation_energy_with_fermi_level_at_valence_band_top_eV": {"+1": -1.42, "0": 1.28}, "formation_energy_with_fermi_level_in_mid_gap_eV": -0.05, "growth_for_these_energies": {"chemical_potentials_from_elements_at_0_K_eV": {"Al": -2.91, "Mg": -1.3}, "in_equilibrium_with": ["the phases into which the crystal would decompose, in its place", "elemental Sn", "solid MgSnN₂ from the Materials Project", "solid AlN from the Materials Project", "solid Mg₃N₂ from the Materials Project"]}}, "structure": {"cell": {"a": 6.532, "b": 5.856, "c": 5.329}, "sites": [["Mg", "4b", 0.249, 0.1658, 0], ["Sn", "2a", 0, 0.3462, 0.4962], ["Ge", "2a", 0, 0.6665, 0.9935], ["N", "2a", 0, 0.364, 0.1066], ["N", "2a", 0, 0.6693, 0.6445], ["N", "4b", 0.2337, 0.824, 0.1063]], "relaxed_in": "r²SCAN", "starting_structure": "a calculated one from the Alexandria database"}, "ground_state": {"method": "r²SCAN", "program": "our DFT code", "energy_above_hull_meV_per_atom": 19, "magnetic_order": "none"}, "notes_on_the_results": {"notes": ["Aligned by the mean electrostatic potential, HSE06's valence-band top lies 0.59 eV below r²SCAN's, and its conduction-band bottom 0.17 eV above r²SCAN's, whose gap is 1.97 eV with the supercell's settings. These values leave out spin–orbit coupling, which hardly changes the ground state's gap. Unless it is said below, a deep level stays put while those edges move, so its depth changes by that edge's shift.", "The level (+1/0) is shallow: no deeper state of its electron was found by a search that began in PBEsol, and a hydrogen-like model with a calculated band mass of 0.21 free-electron masses binds it by roughly 0.034 eV.", "At a charge of +1, it has 4 N at 1.90 to 1.94 Å, where Mg had 4 N at 2.05 to 2.10 Å.", "By these energies the crystal can't form from N₂ at 1000 K and 1 bar (−1.03 eV for N), so, of the growths that its competing phases allow, the one that needs the least of that gas is taken, whether or not it is the best. These energies put the crystal 19 meV per atom above its competing phases of other formulas, which is within the functional's error, so it is taken as level with them, which narrows the chemical potentials' range or fixes them.", "At a charge of −1 the extra electrons spread widely from each of the search's usual starting structures that settled in PBEsol, whose conduction band lies too low. So four distorted starting structures were relaxed again at a k-point where that band lies 0.72 eV higher. None gave a settled structure with those electrons localised in the gap. A DX centre isn't ruled out.", "With the Fermi level less than 1.42 eV above the valence-band top its energy is below zero, so it would form until it had pushed the Fermi level back.", "Only the nearest neighbours are listed, so longer bonds may be left out. HSE06 often makes so wide a gap too narrow, by a few tenths of an eV or, in the widest, by over 2 eV, so levels may lie further from one edge or both than is given, and one just inside the true gap may be missed. The edges' error also passes into the formation energies of charged states, and of those with a shallow or localised carrier."]}, "run_times": {"this_property": ["Our DFT code, r²SCAN single point (16 atoms, 48 k-points): 11 s on 4 vCPUs (AMD EPYC).", "Our DFT code, HSE06 single point with band energies (16 atoms, 54 k-points, bands at 2 k-points): 1.7 min on 16 vCPUs (AMD EPYC).", "Our DFT code, r²SCAN single point with band energies (16 atoms, 108 k-points, bands at 4 k-points): 14 s on 4 vCPUs (AMD EPYC).", "Our DFT code, r²SCAN DFPT Γ-point phonons, permittivity and Born charges with their ground state (16 atoms, 72 k-points, further k-points of its own for the field's response): 74 s on 16 vCPUs (AMD EPYC).", "pydefect, finite-size charge corrections, 9 runs: 2 to 3 s each on 4 vCPUs (Intel Xeon), summing to 21 s.", "Its runs, timed or not, include those on the perfect crystal, and any on an element, but not those behind its hull of competing phases."]}}